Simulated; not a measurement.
{"step": "CHCHO* → HCO* + CH*", "face": "Ir(211)", "about": "Part of a network of reactions for the thermal atomic layer deposition of Ir on itself. The slab was cut from the crystal at rev-vdW-DF2's lattice (a = 3.859 Å), and is 8.5 Å thick, with its lowest 50% of atoms held. It has (111) terraces three atoms wide, between (100) steps. In rev-vdW-DF2's tests of this slab with Cl, CO and an adatom, a finer k-mesh than the energies' moved an energy of adsorption by up to 0.008 eV (0.4%), a wider cell (where the site was the same) by 0.009 eV (0.5%), and more held layers by 0.02 eV (1.2%), where the percentages are of those energies' mean size.", "method": "Plane-wave PAW DFT in our DFT code. rev-vdW-DF2 made the structures and vibrations, from starts that learned potentials proposed, and r²SCAN+rVV10, optB88-vdW and RPBE are single points on those structures. optB88-vdW is close kin to rev-vdW-DF2, so their agreement shows little, and RPBE has no dispersion, so it binds large fragments too weakly. A star marks what is adsorbed. Each fragment is alone in its cell on a clean face, where a film that grows is crowded and rough. Energies are electronic, with no zero-point energy unless they say so. The slab is Ir72, with its lowest 36 atoms held, in a cell of 1.09 nm² by 25 Å, with a dipole correction. Its k-mesh is 2×2 shifted for structures and 3×3 shifted for energies, which are extrapolated from a Gaussian smearing of 0.2 eV. Each energy had a search for lower electronic states. rev-vdW-DF2's also tested for a magnet, and the other methods have spin only where it found one. Wavenumbers are with the slab held still, so by the reduced mass the stretch of a bond to one of its atoms is too low, by up to about half where that atom is much the lighter. Reactants and products are each at their lowest found, and apart, from runs that aren't among those timed here. Atoms count as bonded within 1.22 times the sum of their covalent radii plus 0.1 Å, and hollows of different stacking aren't told apart.", "search": "The learned potential PET-MAD began 18 scans and 40 guesses with the bonds half made, and refined the lowest, which it also tried at 24 other places. Another learned potential climbed from 32 copies of the lowest tops. DFT tried 2 of the lowest paths, and a lower one may exist. Moves between sites and conformers are taken to be faster than the step. One calculator jumped between all these structures, which is the likely cause of any warning on its trajectory's energy.", "known_errors": ["Against 15 barriers of small molecules on Ru, Rh, Ir and NiAl, derived from measurements (three are those of functionals that match molecular beams, one of them RPBE), the mean absolute error was 0.41 eV (46% of the mean size) in rev-vdW-DF2, 0.50 (55%) in r²SCAN+rVV10, 0.35 (39%) in optB88-vdW and 0.16 (18%) in RPBE. On average rev-vdW-DF2 put the 7 from the gas 0.56 eV (77%) too low, the 5 splittings on the surface 0.29 eV (31%) too low and the 3 recombinations 0.28 eV (22%) too high. In rev-vdW-DF2, 29 differences between them of over 0.2 eV (0.87 on average) were 58% off, and 86% had the right sign. So rev-vdW-DF2 missed our pass mark (0.2 eV and 25%, with differences under 50% off and 85% right in sign). RPBE met it. Trends between faces are barely tested. No measured case had a halogen, a precursor or a large ligand, or was on Mo or a silicide.", "A random 162 steps were searched again on PET-MAD alone, about three times as hard and from another seed. In rev-vdW-DF2 its top was over 0.1 eV lower (about 14% of a typical barrier) in 24, and that much higher in 11. Only 10 of the lower ones were converged saddles that lead to the products, and those were at most 0.5 eV lower.", "As a test of the program alone, VASP made r²SCAN+rVV10 single points on the same structures for 1099 steps of smaller fragments without spin. Its barriers differed from our DFT code's by a mean 0.004 eV (0.6% of their mean size), and by at most 0.03."], "outcome": "The top is a saddle that was converged on DFT's forces, with a negative curvature along its mode. DFT relaxations from its two sides gave the structures before and after it. Those could stop at 0.05 eV/Å, so either may be a shelf and no true minimum.", "top_above_the_reactants_eV": {"rev-vdW-DF2": 0.98, "r²SCAN+rVV10": 1.02, "optB88-vdW": 1.07, "RPBE": 1.03, "range": "0.09 eV, 9% of their mean size (0.09 eV without RPBE)"}, "reaction_energy_eV": {"rev-vdW-DF2": -0.44, "r²SCAN+rVV10": -0.53, "optB88-vdW": -0.38, "RPBE": -0.48, "range": "0.15 eV, 33% of their mean size (0.15 eV without RPBE)", "signs": "agree"}, "rates": {"about": "By transition-state theory, at kT/h over the highest in free energy of the top and the two sides, with no tunnelling, diffusion or count of equivalent paths. Where two fragments meet, a constant is per site, and is to be multiplied by both coverages. The adsorbate's atoms vibrate harmonically on a rigid slab, with imaginary modes and those under 50 cm⁻¹ raised to that, which understates the entropy of what is loosely bound.", "°C": [200, 300, 400], "forward": {"rev-vdW-DF2_zero_point_change_to_the_top_eV": -0.09, "rev-vdW-DF2_prefactor_over_the_top_at_300_°C_per_s": "4.8e+12", "log10_rate_constant_per_s": {"rev-vdW-DF2": [3.1, 4.8, 6.0], "r²SCAN+rVV10": [2.7, 4.5, 5.7], "optB88-vdW": [2.2, 4.0, 5.4], "RPBE": [2.6, 4.4, 5.7], "range": [0.9, 0.8, 0.6], "range_without_RPBE": [0.9, 0.8, 0.6]}}, "backward": {"rev-vdW-DF2_zero_point_change_to_the_top_eV": -0.01, "rev-vdW-DF2_prefactor_over_the_top_at_300_°C_per_s": "3.0e+12", "log10_rate_constant_per_s": {"rev-vdW-DF2": [-2.7, 0.0, 1.9], "r²SCAN+rVV10": [-4.0, -1.1, 0.9], "optB88-vdW": [-3.0, -0.3, 1.6], "RPBE": [-3.6, -0.8, 1.2], "range": [1.3, 1.1, 1.0], "range_without_RPBE": [1.3, 1.1, 1.0]}}}, "in_rev-vdW-DF2": {"apart": {"CHCHO*": "C to 2 Ir; O to 1 Ir", "CH*": "C to 3 Ir", "HCO*": "C to 1 Ir; O to 1 Ir"}, "along_the_path": {"before": {"eV_against_the_top_on_the_structures_mesh": -0.69, "parting_C1–C3_Å": 1.42, "bonded": "C to 2 Ir; O to 1 Ir"}, "top": {"eV_against_the_top_on_the_structures_mesh": 0.0, "parting_C1–C3_Å": 1.79, "bonded": "C to 3 Ir; C to 1 Ir; O to 1 Ir"}, "after": {"eV_against_the_top_on_the_structures_mesh": -0.88, "parting_C1–C3_Å": 2.93, "bonded": "C to 3 Ir; C to 1 Ir; O to 1 Ir"}}, "at_the_top": {"bonds_to_the_slab_Å": {"C1–Ir(s)": [2.02, 2.13, 2.2], "C3–Ir(s)": [2.03], "O5–Ir(s)": [2.06]}, "own_bonds_Å": {"C1–H2": 1.1, "C1–C3": 1.79, "C3–H4": 1.1, "C3–O5": 1.3}, "bader_charge_e": -0.6, "bader_charges_e": {"C1": -0.41, "H2": 0.12, "C3": 0.6, "H4": 0.08, "O5": -0.99}, "work_function_eV": {"clean": 5.53, "with_it": 5.24}, "d_band_centre_of_the_bonded_atoms_when_clean_eV": -2.09, "largest_move_of_a_slab_atom_Å": 0.11, "wavenumbers_cm-1": "506i 163 235 380 407 443 560 599 658 828 919 1201 1228 2961 2992", "structure_Å": "C1 0.00 0.00 0.92; H2 -0.68 -0.26 1.75; C3 1.33 0.73 1.87; H4 0.92 1.13 2.81; O5 2.42 0.02 1.97; Ir(s) 0.70 -1.05 -0.65; Ir(s) -1.37 0.73 -0.63; Ir(s) 1.07 1.62 0.06; Ir(s) 3.20 -0.19 0.08"}}, "run_times": ["a search for a fragment's poses with the learned potential PET-MAD (77 atoms): 395 s on 16 vCPUs (AMD EPYC).", "a search for a step's saddles with the learned potential PET-MAD (77 atoms): 2,165 s on 16 vCPUs (AMD EPYC).", "rev-vdW-DF2 search for a saddle and its ends in our DFT code, with the learned potential PET-MAD choosing the steps (77 atoms): 1,237 s on 16 vCPUs (Intel Xeon).", "rev-vdW-DF2 relaxation of a slab in our DFT code (72 atoms): 37 s on 16 vCPUs (AMD EPYC).", "rev-vdW-DF2 single point on a slab in our DFT code, with a search for lower electronic states, 3 runs (72 to 77 atoms): 23 to 483 s each on 16 vCPUs (AMD EPYC).", "r²SCAN+rVV10 single point on a slab in our DFT code, with a search for lower electronic states, 2 runs (72 to 77 atoms): 120 to 248 s each on 16 vCPUs (AMD EPYC, Intel Xeon).", "optB88-vdW single point on a slab in our DFT code, with a search for lower electronic states, 2 runs (72 to 77 atoms): 48 to 57 s each on 16 vCPUs (AMD EPYC).", "RPBE single point on a slab in our DFT code, with a search for lower electronic states, 2 runs (72 to 77 atoms): 37 to 44 s each on 16 vCPUs (AMD EPYC).", "searches for saddles and their ends with a learned potential, and not DFT (77 atoms): 23 s on one shared H100.", "rev-vdW-DF2 force constants of an adsorbate by finite differences in our DFT code (77 atoms): 1,108 s on 16 vCPUs (Intel Xeon)."]}